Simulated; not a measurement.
{"formula": "AuAsS", "space_group": "Pca2_1", "property": "point defect", "of": {"defect": "N on S's site"}, "method": {"name": "HSE06 supercell at one k-point, with the atoms held where r²SCAN+rVV10 left them after a search in PBEsol, and corrected for its size", "program": "VASP 6.6.1, with our DFT code for the band gap and the permittivities, and pydefect 0.10.1 for the correction", "known_error": "Only two deep acceptors' levels were checked, which were 0.06 and 0.13 eV deeper than measured."}, "notes": ["Charges from +1 to −1 were calculated, in a supercell of 48 atoms whose images lie 11.3 Å apart. There, at one mean-value k-point, away from Γ, VASP relaxed eight defect structures with PBEsol, and then, with r²SCAN+rVV10, the best at each charge that the defect held. A relaxation stops, often at its first step in the second functional, once it is predicted to gain under 4 meV more in the first or 8 meV in the second, and that gain is counted. One that runs out of steps may have up to 50 meV left. The size correction (after Kumagai and Oba) uses a static permittivity of 9 to 21 by axis.", "VASP then ran HSE06 on three of the defect's structures and on the perfect cell, with the atoms held. Those are the states that were stable in r²SCAN or might become so, and the hybrid hasn't tested any other charge. The valence-band top is the perfect cell's highest level, moved by r²SCAN's step from its k-point to the true top, and the gap of 0.8 eV is HSE06's by our DFT code. These values leave out spin–orbit coupling, which hardly changes the ground state's gap.", "Only the nearest neighbours are listed, so longer bonds may be left out."], "caution": "Some of these results are doubtful; see the notes after them.", "structure": {"cell": {"a": 7.948, "b": 5.825, "c": 5.666}, "sites": [["Au", "4a", 0.0016, 0.2494, 0], ["As", "4a", 0.0988, 0.1393, 0.4011], ["S", "4a", 0.0871, 0.6406, 0.1033]], "relaxed_in": "r²SCAN+rVV10", "starting_structure": "a calculated one from the Alexandria database"}, "values": {"host_band_gap_eV": 0.84, "stable_charges": [0, -1], "transition_levels": [{"charges": "0/-1", "above_valence_band_eV": null, "below_conduction_band_eV": null}]}, "ground_state": {"method": "r²SCAN+rVV10", "program": "our DFT code", "energy_above_hull_meV_per_atom": 5, "magnetic_order": "none"}, "notes_on_the_results": {"notes": ["A carrier is widely spread in the hybrid. In so small a cell its exchange with itself and the size correction then make its level too deep, so that isn't settled. In our tests such acceptors came out 0.15 to 0.35 eV deeper than measured.", "A charge of +1 isn't counted, since its last carriers are probably the band's own, which only so small a cell holds near the defect.", "As the Fermi level rises through the gap, the defect's charge seems to go from +1 to 0, then −1. (+1/0) isn't settled, and came out 0.11 eV above the valence-band top and 0.74 eV below the conduction-band bottom. (0/−1) isn't settled, and came out 0.51 eV above the valence-band top and 0.34 eV below the conduction-band bottom.", "Counting from the valence-band top, the study from r²SCAN+rVV10's energies, in the same gap, has (0/−1) at 0.31 eV.", "At a charge of −1, it has 1 As at 1.80 Å and 2 Au at 2.18 Å, where S had 1 As at 2.27 Å and 2 Au at 2.44 Å, and lies 0.6 Å off the site. At a charge of 0, with one unpaired electron and 40% of the atoms' spin on one N, it has 1 As at 1.78 Å and 2 Au at 2.19 Å, where S had 1 As at 2.27 Å and 2 Au at 2.44 Å, and lies 0.6 Å off the site. At a charge of +1, it has 1 As at 1.76 Å and 2 Au at 2.18 Å, where S had 1 As at 2.27 Å and 2 Au at 2.44 Å, and lies 0.7 Å off the site.", "At a charge of +1 a carrier has a wide orbital, which in so small a cell gains up to 0.12 eV too much by exchange with itself, so it may be bound that much less.", "The remaining notes are on the crystal's structure and ground state.", "At its size, the gap in r²SCAN+rVV10 is typically 20 to 40% too narrow, by our tests, and can be under half the real one."]}, "run_times": {"this_property": ["Our DFT code, r²SCAN single point, 2 runs (12 atoms): 13 s (36 k-points) and 23 s (150 k-points) on 4 vCPUs (AMD EPYC).", "Our DFT code, r²SCAN single point with band energies (12 atoms, 96 k-points, bands at 116 k-points): 12 s on 16 vCPUs (AMD EPYC).", "Our DFT code, r²SCAN single point with band energies, 6 runs (12 atoms): from 18 s (96 k-points, bands at 10 k-points) to 25 s (96 k-points, bands at 22 k-points) on 4 vCPUs (AMD EPYC), summing to 2.0 min.", "Our DFT code, HSE06 single point with band energies (12 atoms, 64 k-points, bands at 4 k-points): 2.4 min on 16 vCPUs (AMD EPYC).", "Our DFT code, r²SCAN DFPT Γ-point phonons, permittivity and Born charges with their ground state (12 atoms, 96 k-points, further k-points of its own for the field's response): 2.0 min on 16 vCPUs (AMD EPYC).", "pydefect, finite-size charge corrections, 10 runs: 2 to 4 s each on 4 vCPUs, summing to 23 s.", "Its runs, timed or not, include those on the perfect crystal, and the semilocal search for the defect's structures."]}}